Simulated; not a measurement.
{"formula": "LaAuSb2", "space_group": "P4/nmm", "property": "the elastic constants, and the bulk, shear and Young's moduli, in a hybrid", "method": {"name": "small strains in a hybrid, starting from the crystal as relaxed in r²SCAN0", "program": "dft", "run_in": "r²SCAN0", "as_run": ["There are no elastic constants in r²SCAN0. A strained cell's energy doesn't fit a stress that is linear in the strain, as happens near an instability. That was in r²SCAN at r²SCAN0's lattice, where the cells are first relaxed, so none was run in r²SCAN0."], "in_general": "The crystal is strained slightly along each independent direction, in the hybrid that relaxed it and its own magnetic order. Each cell's atoms are relaxed on a coarse k-mesh, and r²SCAN's change of stress on a fine one corrects for that, except in a magnetic or correlated insulator, or where a strain nearly closes r²SCAN's gap. The moduli are Hill's means at 0 K. The DFT code relaxes the crystal and each strained cell's atoms, and gives the stresses. Our own scripts combine them and fit the constants."}, "structure": {"origin_choice": 2, "cell": {"a": 4.409, "c": 10.773}, "sites": [["La", "2c", 0.25, 0.25, 0.2544], ["Au", "2a", 0.75, 0.25, 0], ["Sb", "2b", 0.75, 0.25, 0.5], ["Sb", "2c", 0.25, 0.25, 0.8334]], "relaxed_in": "r²SCAN0", "starting_structure": "a measured one from the Crystallography Open Database"}, "values": {"bulk_modulus_in_GPa": null, "shear_modulus_in_GPa": null, "Young's_modulus_in_GPa": null}, "notes_on_the_results": {"notes": ["There are no elastic constants in r²SCAN0. A strained cell's energy doesn't fit a stress that is linear in the strain, as happens near an instability. That was in r²SCAN at r²SCAN0's lattice, where the cells are first relaxed, so none was run in r²SCAN0."]}, "run_times": {"this_calculation": ["r²SCAN relaxation in a fixed cell for the elastic constants, 5 runs (8 atoms, 1,575 k-points): from 28 s (3 steps) to 6.1 min (8 steps) on 16 vCPUs, summing to 12 min."]}}